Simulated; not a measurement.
{"formula": "PbS", "space_group": "Fm-3m", "property": "the elastic constants, and the bulk, shear and Young's moduli", "method": {"name": "small strains, starting from the crystal as relaxed in r²SCAN+D4", "program": "our DFT code", "run_in": "r²SCAN+D4", "as_run": ["Our DFT code strained the relaxed crystal, in r²SCAN+D4."], "in_general": "The cell is strained slightly along each independent direction, its atoms are relaxed, and the elastic constants are read from the stresses, in the ground state's own method and magnetic order. The moduli are Hill's means for a dense polycrystal at 0 K. They say how a perfect crystal gives at first, and nothing of when it yields or breaks. Our DFT code, VASP or ABINIT gives the forces and stresses, and our own scripts fit the constants to them. Outside our DFT code they also relax the atoms, and they correct VASP's stress for its cutoff."}, "notes": ["Our DFT code strained the relaxed crystal, in r²SCAN+D4."], "values": {"bulk_modulus_in_GPa": 59, "shear_modulus_in_GPa": 33, "Young's_modulus_in_GPa": 83}, "structure": {"cell": {"a": 5.951}, "sites": [["Pb", "4a", 0, 0, 0], ["S", "4b", 0.5, 0.5, 0.5]], "relaxed_in": "r²SCAN+D4", "starting_structure": "a measured one from the Crystallography Open Database"}, "notes_on_the_results": {"notes": ["Elastic constants in GPa (atoms relaxed under strains of about 1%): C₁₁ = 144, C₁₂ = 16.3, C₄₄ = 20.5.", "A polycrystal, by Hill's mean: bulk modulus 58.9 GPa, shear modulus 33.0 GPa, Young's modulus 83.4 GPa, Poisson's ratio 0.26.", "A scan of these strained cells with the program dftd4 found no sharp step in D4."]}, "run_times": {"this_calculation": ["Our DFT code, r²SCAN+D4 relaxation in a fixed cell for the elastic constants, 3 runs (2 atoms, 1,024 k-points, 1 step): 2 to 6 s each on 4 vCPUs, summing to 14 s.", "dftd4, D4 dispersion coefficients under strain (2 atoms): 1 s on 4 vCPUs (AMD EPYC).", "Together these used 60 vCPU-seconds."]}}